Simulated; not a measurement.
{"formula": "Ni8GaB2", "space_group": "C2/m", "property": "relaxed structure and formation energy", "method": {"name": "r²SCAN", "program": "dft", "known_error": "On alloys and other crystals with few anions or none in our tests, it missed measured formation enthalpies by 0.05 eV per atom and volumes by 1.5% on average. Its competing phases and elements may have used any of our builds. Put on one zero, their energies agreed within 0.13 meV per atom in nine of ten, but about one magnetic run in fifty ended in another state."}, "notes": ["A learned potential took the relaxation's first steps, and DFT finished it. No distortion of lower symmetry was looked for, except any that an order of spins or orbitals brings, so the crystal may be unstable against one.", "The hull is built from a list of measured and predicted phases of these elements, in the same method. Most of those were relaxed by a learned potential and then loosely by DFT, which in a few left the potential's cell as it was.", "In our tests the cohesive energies of 22 transition metals missed by 0.4 eV per atom on average, and a compound carries its elements' errors in proportion.", "The states at the Fermi level are averaged over about 0.1 eV.", "A label such as Ni1 counts that element's sites, in the structure's order.", "Our list of phases has no other structure of this formula, so none was compared."], "structure": {"cell": {"a": 6.286, "b": 9.26, "c": 3.905, "beta": 105.12}, "sites": [["Ni", "4g", 0, 0.2531, 0], ["Ni", "4i", 0.3946, 0, 0.2018], ["Ni", "8j", 0.2008, 0.1306, 0.5868], ["Ga", "2a", 0, 0, 0], ["B", "4h", 0, 0.3154, 0.5]], "relaxed_in": "r²SCAN", "before_relaxation": {"source": "a calculated one from the Alexandria database", "space_group": "C2/m", "cell": {"a": 6.343, "b": 9.363, "c": 3.951, "beta": 104.91}, "sites": [["Ni", "4g", 0, 0.2535, 0], ["Ni", "4i", 0.395, 0, 0.2029], ["Ni", "8j", 0.2006, 0.1309, 0.5869], ["Ga", "2a", 0, 0, 0], ["B", "4h", 0, 0.3153, 0.5]]}}, "values": {"formation_energy_eV_per_atom": -0.206, "energy_above_hull_meV_per_atom": 82, "cohesive_energy_eV_per_atom": 4.97, "band_gap_eV": 0.0, "states_at_fermi_level_per_eV_per_atom": 0.59, "unenhanced_sommerfeld_coefficient_mJ_per_K2_per_mol_of_atoms": 1.39, "density_g_per_cm3": 8.49, "volume_Å3_per_atom": 9.97, "magnetic_order": "none", "dimensions_of_bonding": 3, "is_polar": false, "nearest_neighbours_Å": {"Ni–B": 2.04, "Ni–Ga": 2.34}, "neighbours": {"Ni1": "2 B at 2.04 Å (147° apart), 1 Ga at 2.34 Å and 8 Ni (2 at 2.39, 4 at 2.56 and 2 at 2.57 Å)", "Ni2": "2 B at 2.08 Å (111° apart), 10 Ni at 2.31 to 2.74 Å and 1 Ga at 2.40 Å", "Ni3": "2 B at 2.06 and 2.10 Å (108° apart), 9 Ni at 2.39 to 2.74 Å and 2 Ga at 2.59 and 2.61 Å", "Ga": "12 Ni at 2.34 to 2.61 Å [cuboctahedron]", "B": "8 Ni at 2.04 to 2.10 Å [BNi₈ square antiprism]"}, "shortest_distances_of_other_pairs_Å": {"Ga–Ga": 3.9}, "lowest_mixture_of_other_formulas": [{"formula": "Ni21Ga2B6", "space_group": "Fm-3m", "share_of_atoms": 0.879, "formation_energy_eV_per_atom": -0.289, "structure_is_from": "the Materials Project"}, {"formula": "Ni3Ga", "space_group": "Pm-3m", "share_of_atoms": 0.121, "formation_energy_eV_per_atom": -0.278, "structure_is_from": "the Materials Project"}], "energy_above_that_mixture_meV_per_atom": 82}, "notes_on_the_results": {"notes": ["The formation energy is relative to ferromagnetic fcc Ni, α-Ga and α-rhombohedral B.", "No lower state came from starting with parallel or opposed spins."]}, "run_times": {"relaxation_and_ground_state": ["The learned potential PET-OMat, first guess at the structure, which DFT may not use (11 atoms): 11 s on 4 vCPUs (AMD EPYC).", "r²SCAN single point, 3 runs (11 atoms): from 21 s (80 k-points, spin-polarised) to 28 s (320 k-points, light settings) on 4 vCPUs (Intel Xeon), summing to 75 s.", "r²SCAN single point, 10 runs: from 7 s to 21 s (both of those: 11 atoms, 324 k-points, spin-polarised, light settings) on 16 vCPUs, summing to 2.2 min.", "r²SCAN relaxation (11 atoms, 360 k-points, 7 steps): 14 s on 16 vCPUs (AMD EPYC).", "r²SCAN single point with band energies (11 atoms, 441 k-points, bands at 610 k-points): 18 s on 16 vCPUs (AMD EPYC).", "Together these used 50 vCPU-minutes."]}}